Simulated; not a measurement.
{"material": "Ti₂Ga on AlGaAs₂(110)", "family": "metallic compounds on III–V and II–VI semiconductors", "design": {"semiconductor": "AlGaAs2", "face": "(110)", "contact": "Ti2Ga"}, "name": "Ti₂Ga on AlGaAs₂(110)", "semiconductor": "AlGaAs2", "semiconductor_face": "(110)", "contact": "Ti2Ga", "contact_structure": "relaxed from COD 1522382", "contact_space_group": "P6_3/mmc", "spin": "none, so any magnetic order is left out", "terminating_element": null, "segregated_element": null, "method": "Periodic cells of alternating semiconductor and contact, each with two interfaces and its own orientation of the contact, which takes the strain. The learned potential PET-MAD chose each cell's endings and arrangement. Our DFT code then relaxed all but the semiconductor's middle in r²SCAN (PAW, 480 eV). A barrier joins r²SCAN's Fermi level to the bulk's HSE06 band edges through the electrostatic potential in that middle, with spin–orbit coupling in the valence edge. It and the interface energy are means of the cell's two interfaces. The interface energy is against the bulk semiconductor and the strained contact, whose strain energy is the learned potential's, at the chemical potentials given, which are in the middle of any range that is left free, and against the pure element for any added atoms. That with no reservoir has each cell at the potentials that favour it least, of those that the two crystals allow with the difference between the two mixed elements held as given. A relaxation has settled once its forces are under 0.12 eV/Å and the next step promises under 0.03 eV, or once they are under 0.35 eV/Å and two steps have gained under 0.03 eV.", "check_against_measurements": {"summary": "This method failed its comparison with measurements on such contacts. Against 47 published barriers of cleanly laid contacts on III–V crystals, nearly all pure metals and two on an antimony-covered face, it was 0.30 eV off (root mean square), and 0.19 eV too low on average. The difference between two contacts on one crystal was 0.22 eV off, which is worse than the 0.17 eV of predicting none, though the difference between two semiconductors under one metal did beat that. These compounds, the ordered alloys and interface energies are unchecked. So these values are this method's, and aren't known to be a real contact's.", "properties": {}}, "notes": ["arsenic's chemical potential is against its layers as r²SCAN relaxed them, which lie much further apart than in grey arsenic", "every interface is clean and at 0 K; the search lets the outer 3 to 4 Å of each crystal mix, which for a reactive metal can take up most or all of the contact, as that may be only 11 Å thick", "the search is short and can miss the lowest arrangement, and the barriers have no image lowering or band bending", "the k-mesh is shifted to leave out the zone's centre, so states at a band's very edge aren't sampled; a negative barrier means that the Fermi level lies in the band, and its size is rough", "VASP supplied the band edges' small steps from the k-mesh to the true extrema, and the spin–orbit shift", "the two mixed elements' chemical potentials differ as the energies of formation of AlAs and GaAs do, or as nearly as the contact allows", "AlGaAs₂ is an ordered crystal, which stands for the alloy with equal parts", "a parent compound's calculated gap is 0.2 to 0.4 eV too narrow, so this crystal's is probably narrower than the real alloy's"], "caution": "Some of these results are doubtful; see the notes after them.", "electron_barrier_eV": 0.76, "hole_barrier_eV": 0.98, "hse06_band_gap_eV": 1.74, "interface_energy_J_per_m2": 0.59, "interface_energy_with_no_reservoir_J_per_m2": 0.94, "values_are": "means over the cells", "cells_without_a_result": 0, "barrier_standard_error_eV": 0.08, "barrier_standard_error_is": "from the 0.14 eV by which such a contact's cells usually scatter", "chemical_potentials_against_the_elements_eV": {"Al": -0.79, "Ga": -0.45, "As": -0.45, "Ti": -0.47}, "cells": [{"contact_face": "(10-11)", "contact_strains_percent": [2.8, -2.3], "area_angstrom2": 91.0, "formula": "Al25As56Ga51Ti58", "electron_barrier_eV": 0.82, "hole_barrier_eV": 0.92, "interface_energy_J_per_m2": 0.54, "rough_electron_barriers_at_the_semiconductors_upper_and_lower_faces_from_the_field_in_its_middle_eV": [0.68, 0.96], "k_mesh": [4, 2, 1], "largest_force_eV_per_angstrom": 0.112, "relaxation_settled": true, "thickest_mixed_layer_angstrom": 1.7, "contact_atoms": 82, "contact_atoms_over_3.6_angstrom_from_the_semiconductors": 48, "structure_from_the_learned_potential": {"lattice_angstrom": [[4.015, 5.667, 0.0], [-12.044, 5.667, 0.0], [-2.215, 4.601, 41.135]], "species": ["Ti", "Ti", "Ti", "Ga", "Ga", "Ga", "Ti", "Ti", "Ga", "Ti", "Ga", "Ga", "Ti", "Ti", "Ga", "Ti", "Ti", "Ti", "Ti", "Ti", "Ti", "As", "As", "As", "Ga", "As", "As", "Ti", "Ga", "Ga", "As", "Al", "Al", "Al", "Al", "As", "As", "As", "As", "As", "As", "Ga", "Ga", "As", "Ga", "Ga", "Al", "Al", "Al", "Al", "As", "As", "As", "As", "Ga", "As", "Ga", "As", "Ga", "As", "Ga", "As", "Al", "Al", "Al", "Al", "As", "As", "As", "As", "Ga", "As", "Ga", "As", "Ga", "As", "Ga", "As", "Al", "Al", "Al", "Al", "As", "As", "As", "As", "Ga", "As", "Ga", "As", "Ga", "As", "Ga", "As", "Al", "Al", "Al", "Al", "As", "As", "As", "As", "Ga", "As", "Ga", "As", "Ga", "As", "Ga", "As", "As", "As", "As", "Al", "Al", "As", "Al", "Al", "Ga", "Ga", "Ga", "As", "Ti", "As", "As", "Al", "As", "As", "As", "As", "Ti", "Ti", "Ti", "Ti", "Ti", "Ti", "Ti", "Ti", "Ti", "Ga", "Ga", "Ga", "Ti", "Ti", "Ti", "Ga", "Ga", "Ga", "Ti", "Ti", "Ti", "Ti", "Ti", "Ti", "Ti", "Ti", "Ti", "Ga", "Ga", "Ga", "Ti", "Ti", "Ti", "Ga", "Ga", "Ga", "Ti", "Ti", "Ti", "Ti", "Ti", "Ti", "Ti", "Ti", "Ti", "Ga", "Ga", "Ga", "Ti", "Ti", "Ti", "Ga", "Ga", "Ga", "Ti", "Ti", "Ti", "Ti", "Ti", "Ti"], "cartesian_positions_angstrom": [[0.744, 4.282, -18.835], [-1.929, 8.178, -18.731], [-8.632, 6.332, -18.685], [-1.085, 5.804, -17.906], [-7.869, 4.08, -17.629], [-10.588, 7.724, -17.606], [-4.014, 6.784, -17.496], [-1.388, 2.88, -17.502], [2.408, 5.567, -17.351], [-6.715, 10.491, -17.269], [-6.847, 7.62, -17.263], [-4.157, 3.828, -17.295], [0.454, 7.102, -16.151], [-5.926, 5.424, -16.038], [-2.156, 8.149, -15.919], [-8.774, 9.002, -15.875], [0.277, 4.098, -15.837], [-2.408, 5.104, -15.854], [-8.844, 6.144, -15.739], [-0.149, 1.172, -15.607], [-5.123, 8.65, -15.496], [2.013, 5.439, -14.784], [-1.856, 2.929, -14.699], [-3.932, 6.549, -14.627], [-6.826, 10.423, -14.47], [-7.028, 7.388, -14.321], [-10.383, 7.728, -14.227], [-4.328, 3.618, -14.182], [-7.144, 4.508, -14.052], [-0.817, 6.48, -13.883], [-7.938, 10.03, -12.164], [-6.224, 8.309, -12.065], [1.968, 3.112, -12.059], [-2.005, 3.081, -12.054], [-1.897, 8.218, -12.028], [-0.057, 4.557, -12.093], [-4.036, 9.502, -11.93], [-4.126, 4.319, -11.857], [-9.982, 7.166, -10.148], [-1.977, 1.475, -10.146], [-6.088, 6.987, -10.023], [-7.97, 11.424, -10.12], [-8.08, 5.566, -10.098], [-1.973, 7.025, -9.919], [0.048, 5.673, -9.956], [-4.021, 5.697, -9.876], [-1.972, 2.817, -8.061], [-6.078, 8.487, -8.042], [-9.987, 8.486, -8.051], [-2.036, 8.518, -8.0], [-8.026, 9.966, -8.09], [-8.081, 4.223, -8.035], [0.046, 4.214, -8.001], [-4.01, 4.2, -7.969], [-8.029, 5.667, -6.022], [-6.022, 7.089, -6.022], [-4.015, 5.667, -6.022], [-2.007, 7.089, -6.022], [4.015, 5.667, -6.022], [-10.037, 7.089, -6.022], [0.0, 5.667, -6.022], [-2.007, 1.422, -6.022], [-6.022, 8.5, -4.015], [-6.022, 2.833, -4.015], [2.007, 2.833, -4.015], [-2.007, 2.833, -4.015], [-8.029, 4.245, -4.015], [-4.015, 4.245, -4.015], [-8.029, 9.911, -4.015], [0.0, 4.245, -4.015], [-8.029, 5.667, -2.007], [-6.022, 7.089, -2.007], [-4.015, 5.667, -2.007], [-2.007, 7.089, -2.007], [4.015, 5.667, -2.007], [-10.037, 7.089, -2.007], [0.0, 5.667, -2.007], [-2.007, 1.422, -2.007], [-6.022, 8.5, 0.0], [-6.022, 2.833, 0.0], [-10.037, 8.5, 0.0], [-2.007, 2.833, 0.0], [-8.029, 4.245, 0.0], [-4.015, 4.245, 0.0], [-8.029, 9.911, 0.0], [0.0, 4.245, 0.0], [-8.029, 5.667, 2.007], [-6.022, 7.089, 2.007], [-4.015, 5.667, 2.007], [-2.007, 7.089, 2.007], [4.015, 5.667, 2.007], [-10.037, 7.089, 2.007], [0.0, 5.667, 2.007], [-2.007, 1.422, 2.007], [-6.022, 8.5, 4.015], [-6.022, 2.833, 4.015], [-10.037, 8.5, 4.015], [-2.007, 2.833, 4.015], [-8.029, 4.245, 4.015], [-4.015, 4.245, 4.015], [-8.029, 9.911, 4.015], [0.0, 4.245, 4.015], [-8.029, 5.667, 6.022], [-6.022, 7.089, 6.022], [-4.015, 5.667, 6.022], [-2.007, 7.089, 6.022], [4.015, 5.667, 6.022], [-10.037, 7.089, 6.022], [0.0, 5.667, 6.022], [-2.007, 1.422, 6.022], [-0.052, 4.17, 7.981], [-4.041, 4.241, 8.008], [-7.97, 10.004, 8.064], [-9.927, 8.606, 7.874], [-2.076, 8.554, 7.981], [-8.045, 4.328, 8.167], [-6.034, 8.515, 8.081], [-2.062, 2.742, 8.125], [-4.131, 5.966, 9.75], [-10.67, 7.318, 9.764], [-0.188, 5.69, 9.86], [-2.095, 7.289, 10.117], [-8.357, 11.056, 10.362], [-2.201, 1.373, 10.322], [-6.174, 7.294, 10.354], [-7.451, 4.918, 10.602], [-9.469, 8.956, 11.293], [-4.13, 4.193, 11.481], [-9.96, 5.46, 11.501], [-0.627, 3.959, 11.673], [-2.298, 5.748, 12.215], [0.466, 1.758, 12.279], [-4.975, 8.935, 12.278], [-2.055, 8.726, 12.399], [1.351, 5.333, 12.635], [-5.405, 6.093, 12.616], [-2.61, 2.57, 12.601], [-8.146, 7.095, 12.652], [-7.864, 10.081, 12.868], [-0.631, 6.842, 13.912], [-7.418, 4.769, 13.957], [-10.019, 8.653, 14.057], [-10.132, 5.714, 14.22], [-0.796, 3.857, 14.267], [-3.54, 7.455, 14.238], [-0.936, 0.898, 14.396], [-6.342, 8.337, 14.406], [-3.62, 4.615, 14.399], [-5.575, 6.055, 15.506], [-2.851, 2.348, 15.519], [-8.223, 9.892, 15.556], [-5.724, 3.178, 15.654], [-8.418, 6.902, 15.673], [0.999, 5.079, 15.7], [-1.82, 5.916, 16.047], [-4.582, 9.591, 16.064], [0.786, 2.101, 16.097], [-3.766, 7.333, 17.079], [-10.46, 5.471, 17.09], [-1.094, 3.619, 17.1], [-6.643, 8.154, 17.327], [2.734, 6.314, 17.349], [-3.929, 4.422, 17.314], [-0.065, 7.149, 17.64], [-6.809, 5.217, 17.615], [-9.472, 9.028, 17.652], [-2.0, 8.602, 18.643], [-8.706, 6.725, 18.652], [0.677, 4.851, 18.692], [-4.858, 9.432, 18.926], [0.507, 1.907, 18.972], [-2.162, 5.658, 18.942], [-5.029, 6.486, 19.171], [-7.69, 10.284, 19.2], [-2.314, 2.725, 19.228], [-6.947, 7.972, 20.238], [2.451, 6.099, 20.287], [-4.247, 4.195, 20.223], [-9.75, 8.832, 20.571], [-0.39, 6.907, 20.534], [-7.072, 5.036, 20.476], [-3.249, 7.718, 20.744], [-9.926, 5.89, 20.784], [-0.549, 3.994, 20.833], [-5.143, 9.254, 21.76], [0.254, 1.729, 21.858], [-2.464, 5.452, 21.841], [-8.0, 10.084, 22.111], [-2.639, 2.504, 22.166], [-5.336, 6.28, 22.066]]}, "structure_relaxed_in_r2scan": {"lattice_angstrom": [[4.015, 5.667, 0.0], [-12.044, 5.667, 0.0], [-2.175, 4.628, 41.121]], "species": ["Ti", "Ti", "Ti", "Ga", "Ga", "Ga", "Ti", "Ti", "Ga", "Ti", "Ga", "Ga", "Ti", "Ti", "Ga", "Ti", "Ti", "Ti", "Ti", "Ti", "Ti", "As", "As", "As", "Ga", "As", "As", "Ti", "Ga", "Ga", "As", "Al", "Al", "Al", "Al", "As", "As", "As", "As", "As", "As", "Ga", "Ga", "As", "Ga", "Ga", "Al", "Al", "Al", "Al", "As", "As", "As", "As", "Ga", "As", "Ga", "As", "Ga", "As", "Ga", "As", "Al", "Al", "Al", "Al", "As", "As", "As", "As", "Ga", "As", "Ga", "As", "Ga", "As", "Ga", "As", "Al", "Al", "Al", "Al", "As", "As", "As", "As", "Ga", "As", "Ga", "As", "Ga", "As", "Ga", "As", "Al", "Al", "Al", "Al", "As", "As", "As", "As", "Ga", "As", "Ga", "As", "Ga", "As", "Ga", "As", "As", "As", "As", "Al", "Al", "As", "Al", "Al", "Ga", "Ga", "Ga", "As", "Ti", "As", "As", "Al", "As", "As", "As", "As", "Ti", "Ti", "Ti", "Ti", "Ti", "Ti", "Ti", "Ti", "Ti", "Ga", "Ga", "Ga", "Ti", "Ti", "Ti", "Ga", "Ga", "Ga", "Ti", "Ti", "Ti", "Ti", "Ti", "Ti", "Ti", "Ti", "Ti", "Ga", "Ga", "Ga", "Ti", "Ti", "Ti", "Ga", "Ga", "Ga", "Ti", "Ti", "Ti", "Ti", "Ti", "Ti", "Ti", "Ti", "Ti", "Ga", "Ga", "Ga", "Ti", "Ti", "Ti", "Ga", "Ga", "Ga", "Ti", "Ti", "Ti", "Ti", "Ti", "Ti"], "cartesian_positions_angstrom": [[0.698, 4.289, -18.832], [-1.951, 8.191, -18.737], [-8.672, 6.32, -18.704], [-1.13, 5.811, -17.891], [-7.919, 4.059, -17.644], [-10.603, 7.73, -17.602], [-4.027, 6.796, -17.507], [-1.406, 2.883, -17.495], [2.403, 5.562, -17.345], [-6.742, 10.478, -17.305], [-6.866, 7.616, -17.26], [-4.174, 3.83, -17.281], [0.401, 7.09, -16.11], [-5.993, 5.373, -16.033], [-2.21, 8.164, -15.939], [-8.744, 9.025, -15.795], [0.229, 4.062, -15.882], [-2.43, 5.109, -15.827], [-8.895, 6.125, -15.794], [-0.161, 1.156, -15.584], [-5.168, 8.657, -15.492], [1.966, 5.404, -14.811], [-1.883, 2.92, -14.684], [-4.007, 6.549, -14.636], [-6.729, 10.464, -14.407], [-7.059, 7.341, -14.294], [-10.367, 7.7, -14.229], [-4.376, 3.664, -14.24], [-7.237, 4.556, -14.028], [-0.966, 6.568, -13.866], [-7.889, 10.024, -12.137], [-6.165, 8.304, -12.085], [1.996, 3.122, -12.065], [-1.977, 3.11, -12.062], [-1.85, 8.25, -11.944], [-0.023, 4.575, -12.104], [-3.982, 9.502, -11.871], [-4.108, 4.31, -11.851], [-9.954, 7.17, -10.146], [-1.954, 1.481, -10.152], [-6.062, 7.0, -10.018], [-7.945, 11.434, -10.117], [-8.045, 5.571, -10.08], [-1.944, 6.997, -9.886], [0.082, 5.662, -9.958], [-4.005, 5.697, -9.88], [-1.961, 2.82, -8.069], [-6.062, 8.491, -8.046], [-9.975, 8.488, -8.056], [-2.021, 8.52, -8.002], [-8.013, 9.975, -8.084], [-8.065, 4.233, -8.02], [0.062, 4.218, -7.995], [-3.996, 4.204, -7.968], [-8.029, 5.667, -6.022], [-6.022, 7.089, -6.022], [-4.015, 5.667, -6.022], [-2.007, 7.089, -6.022], [4.015, 5.667, -6.022], [-10.037, 7.089, -6.022], [0.0, 5.667, -6.022], [-2.007, 1.422, -6.022], [-6.022, 8.5, -4.015], [-6.022, 2.833, -4.015], [2.007, 2.833, -4.015], [-2.007, 2.833, -4.015], [-8.029, 4.245, -4.015], [-4.015, 4.245, -4.015], [-8.029, 9.911, -4.015], [0.0, 4.245, -4.015], [-8.029, 5.667, -2.007], [-6.022, 7.089, -2.007], [-4.015, 5.667, -2.007], [-2.007, 7.089, -2.007], [4.015, 5.667, -2.007], [-10.037, 7.089, -2.007], [0.0, 5.667, -2.007], [-2.007, 1.422, -2.007], [-6.022, 8.5, 0.0], [-6.022, 2.833, 0.0], [-10.037, 8.5, 0.0], [-2.007, 2.833, 0.0], [-8.029, 4.245, 0.0], [-4.015, 4.245, 0.0], [-8.029, 9.911, 0.0], [0.0, 4.245, 0.0], [-8.029, 5.667, 2.007], [-6.022, 7.089, 2.007], [-4.015, 5.667, 2.007], [-2.007, 7.089, 2.007], [4.015, 5.667, 2.007], [-10.037, 7.089, 2.007], [0.0, 5.667, 2.007], [-2.007, 1.422, 2.007], [-6.022, 8.5, 4.015], [-6.022, 2.833, 4.015], [-10.037, 8.5, 4.015], [-2.007, 2.833, 4.015], [-8.029, 4.245, 4.015], [-4.015, 4.245, 4.015], [-8.029, 9.911, 4.015], [0.0, 4.245, 4.015], [-8.029, 5.667, 6.022], [-6.022, 7.089, 6.022], [-4.015, 5.667, 6.022], [-2.007, 7.089, 6.022], [4.015, 5.667, 6.022], [-10.037, 7.089, 6.022], [0.0, 5.667, 6.022], [-2.007, 1.422, 6.022], [-0.058, 4.176, 7.966], [-4.037, 4.239, 7.987], [-7.965, 9.98, 8.052], [-9.946, 8.601, 7.888], [-2.081, 8.554, 7.978], [-8.044, 4.336, 8.161], [-6.02, 8.504, 8.1], [-2.063, 2.733, 8.138], [-4.132, 5.969, 9.73], [-10.662, 7.34, 9.82], [-0.227, 5.665, 9.874], [-2.099, 7.281, 10.105], [-8.338, 11.065, 10.363], [-2.228, 1.348, 10.307], [-6.158, 7.262, 10.352], [-7.427, 4.909, 10.599], [-9.454, 8.936, 11.368], [-4.181, 4.206, 11.436], [-9.96, 5.458, 11.49], [-0.639, 3.931, 11.654], [-2.333, 5.73, 12.238], [0.432, 1.717, 12.295], [-4.927, 8.965, 12.282], [-2.033, 8.664, 12.44], [1.331, 5.37, 12.595], [-5.378, 6.114, 12.677], [-2.685, 2.585, 12.608], [-8.124, 7.053, 12.628], [-7.854, 10.127, 12.876], [-0.626, 6.795, 13.917], [-7.392, 4.773, 13.964], [-10.02, 8.648, 14.048], [-10.093, 5.715, 14.226], [-0.788, 3.869, 14.273], [-3.559, 7.482, 14.285], [-0.936, 0.884, 14.392], [-6.347, 8.349, 14.383], [-3.621, 4.626, 14.425], [-5.564, 6.066, 15.528], [-2.834, 2.348, 15.508], [-8.185, 9.91, 15.557], [-5.714, 3.172, 15.62], [-8.411, 6.914, 15.678], [1.002, 5.084, 15.69], [-1.819, 5.909, 16.064], [-4.575, 9.598, 16.074], [0.793, 2.111, 16.106], [-3.762, 7.331, 17.087], [-10.452, 5.481, 17.1], [-1.09, 3.617, 17.104], [-6.633, 8.172, 17.33], [2.742, 6.329, 17.342], [-3.924, 4.425, 17.324], [-0.06, 7.158, 17.638], [-6.812, 5.227, 17.633], [-9.461, 9.048, 17.657], [-1.999, 8.606, 18.632], [-8.704, 6.74, 18.644], [0.67, 4.856, 18.677], [-4.857, 9.439, 18.928], [0.506, 1.913, 18.953], [-2.16, 5.667, 18.937], [-5.026, 6.501, 19.179], [-7.683, 10.303, 19.214], [-2.313, 2.745, 19.228], [-6.942, 7.987, 20.226], [2.443, 6.104, 20.257], [-4.25, 4.208, 20.213], [-9.747, 8.845, 20.572], [-0.369, 6.924, 20.531], [-7.07, 5.05, 20.486], [-3.249, 7.736, 20.735], [-9.906, 5.897, 20.775], [-0.546, 4.003, 20.826], [-5.133, 9.269, 21.755], [0.244, 1.718, 21.813], [-2.458, 5.473, 21.818], [-7.994, 10.109, 22.118], [-2.628, 2.524, 22.149], [-5.332, 6.293, 22.071]]}}, {"contact_face": "(0001)", "contact_strains_percent": [3.0, 0.7], "area_angstrom2": 91.0, "formula": "Al23As53Ga49Ti55", "electron_barrier_eV": 0.66, "hole_barrier_eV": 1.08, "interface_energy_J_per_m2": 0.61, "rough_electron_barriers_at_the_semiconductors_upper_and_lower_faces_from_the_field_in_its_middle_eV": [0.56, 0.76], "k_mesh": [4, 2, 1], "largest_force_eV_per_angstrom": 0.083, "relaxation_settled": true, "thickest_mixed_layer_angstrom": 0.9, "contact_atoms": 80, "contact_atoms_over_3.6_angstrom_from_the_semiconductors": 51, "structure_from_the_learned_potential": {"lattice_angstrom": [[-8.029, 0.0, 0.0], [-4.015, -11.333, 0.0], [3.638, 5.128, 39.371]], "species": ["Ti", "Ti", "Ti", "Ti", "Ti", "Ga", "Ti", "Ti", "Ga", "Ti", "Ti", "Ti", "Ga", "Ga", "Ga", "Ti", "Ti", "Ti", "Ti", "Al", "As", "As", "As", "As", "As", "As", "As", "As", "Ga", "Ga", "Ga", "Ga", "Al", "Al", "Al", "Al", "As", "As", "As", "As", "Ga", "As", "Ga", "As", "Ga", "As", "Ga", "As", "Al", "Al", "Al", "Al", "As", "As", "As", "As", "Ga", "As", "Ga", "As", "Ga", "As", "Ga", "As", "Al", "Al", "Al", "Al", "As", "As", "As", "As", "Ga", "As", "Ga", "As", "Ga", "As", "Ga", "As", "Al", "Al", "Al", "Al", "As", "As", "As", "As", "Ga", "As", "Ga", "As", "Ga", "As", "Ga", "As", "As", "As", "As", "As", "Al", "Al", "Al", "Al", "Ga", "Ga", "Ga", "Ga", "As", "As", "As", "As", "As", "As", "As", "As", "Al", "Ti", "Al", "Ti", "Ti", "Ti", "Ti", "Ti", "As", "Ti", "Ti", "Ti", "Ti", "Ti", "Ga", "Ga", "Ga", "Ga", "Ga", "Ti", "Ti", "Ti", "Ti", "Ti", "Ti", "Ti", "Ti", "Ti", "Ti", "Ga", "Ga", "Ga", "Ga", "Ga", "Ti", "Ti", "Ti", "Ti", "Ti", "Ga", "Ga", "Ga", "Ga", "Ga", "Ti", "Ti", "Ti", "Ti", "Ti", "Ti", "Ti", "Ti", "Ti", "Ti", "Ti", "Ti", "Ti", "Ti", "Ti", "Ga", "Ga", "Ga", "Ga", "Ga"], "cartesian_positions_angstrom": [[-2.205, -1.418, -15.684], [-2.225, -5.883, -15.371], [-6.16, -8.248, -15.302], [-6.246, -3.695, -15.332], [-10.231, -10.451, -15.299], [-5.254, -1.411, -14.354], [-7.582, -6.087, -14.234], [-7.838, -1.366, -14.258], [-8.851, -3.823, -14.129], [-3.482, -3.393, -14.152], [-3.414, -8.066, -14.13], [-7.357, -10.905, -14.049], [-4.77, -10.292, -13.985], [-8.723, -8.616, -13.926], [-4.864, -5.722, -13.933], [-6.108, -3.254, -12.535], [-6.149, -8.395, -12.512], [-2.162, -5.552, -12.517], [-10.176, -10.964, -12.504], [-1.879, -2.648, -12.047], [-4.117, -1.449, -12.108], [-8.093, -6.92, -11.928], [-4.07, -7.134, -11.863], [-7.806, -1.51, -11.688], [-6.037, -9.827, -10.232], [-10.029, -9.786, -10.201], [-5.979, -4.152, -10.097], [-1.98, -4.232, -10.057], [-4.009, 0.087, -9.976], [-4.06, -5.624, -9.889], [-8.031, 0.147, -9.885], [-7.94, -5.592, -9.854], [-6.027, -8.565, -8.094], [-10.02, -8.527, -8.072], [-6.024, -2.833, -8.036], [-2.014, -2.805, -8.013], [-4.027, -1.419, -8.042], [-4.011, -7.142, -8.002], [-8.027, -1.416, -8.004], [-8.015, -7.126, -7.986], [-8.029, -5.667, -6.022], [-10.037, -9.911, -6.022], [-4.015, -5.667, -6.022], [-6.022, -9.911, -6.022], [-4.015, 0.0, -6.022], [-6.022, -4.245, -6.022], [0.0, 0.0, -6.022], [-2.007, -4.245, -6.022], [-10.037, -8.5, -4.015], [-6.022, -8.5, -4.015], [-6.022, -2.833, -4.015], [-2.007, -2.833, -4.015], [-8.029, -7.089, -4.015], [-4.015, -7.089, -4.015], [-4.015, -1.422, -4.015], [-8.029, -1.422, -4.015], [-8.029, -5.667, -2.007], [-10.037, -9.911, -2.007], [-4.015, -5.667, -2.007], [-6.022, -9.911, -2.007], [-4.015, 0.0, -2.007], [-6.022, -4.245, -2.007], [0.0, 0.0, -2.007], [-2.007, -4.245, -2.007], [-10.037, -8.5, 0.0], [-6.022, -8.5, 0.0], [-6.022, -2.833, 0.0], [-2.007, -2.833, 0.0], [-8.029, -7.089, 0.0], [-4.015, -7.089, 0.0], [-4.015, -1.422, 0.0], [-8.029, -1.422, 0.0], [-8.029, -5.667, 2.007], [-10.037, -9.911, 2.007], [-4.015, -5.667, 2.007], [-6.022, -9.911, 2.007], [-4.015, 0.0, 2.007], [-6.022, -4.245, 2.007], [0.0, 0.0, 2.007], [-2.007, -4.245, 2.007], [-10.037, -8.5, 4.015], [-6.022, -8.5, 4.015], [-6.022, -2.833, 4.015], [-2.007, -2.833, 4.015], [-8.029, -7.089, 4.015], [-4.015, -7.089, 4.015], [-4.015, -1.422, 4.015], [-8.029, -1.422, 4.015], [-8.029, -5.667, 6.022], [-10.037, -9.911, 6.022], [-4.015, -5.667, 6.022], [-6.022, -9.911, 6.022], [-4.015, 0.0, 6.022], [-6.022, -4.245, 6.022], [0.0, 0.0, 6.022], [-2.007, -4.245, 6.022], [-8.038, -1.439, 7.99], [-3.995, -7.123, 8.002], [-8.05, -7.12, 8.016], [-4.018, -1.402, 8.037], [-6.014, -8.506, 8.039], [-6.025, -2.803, 7.999], [-2.02, -2.834, 8.059], [-10.044, -8.553, 8.08], [-3.977, -5.58, 9.859], [-8.108, -5.557, 9.888], [-7.974, 0.022, 9.912], [-3.998, 0.122, 9.95], [-6.034, -4.281, 9.951], [-5.935, -9.846, 10.137], [-2.059, -4.098, 10.231], [-10.063, -9.825, 10.274], [-8.041, -7.283, 11.696], [-8.073, -1.745, 11.73], [-4.003, -1.47, 11.872], [-4.12, -6.704, 12.001], [-5.9, -2.95, 11.992], [-1.828, 0.02, 12.401], [-9.783, -5.732, 12.406], [-5.838, -8.525, 12.424], [-6.203, -0.018, 12.603], [-10.309, -8.496, 12.623], [-2.135, -2.975, 12.836], [-6.416, -5.537, 13.061], [-7.838, -9.884, 13.245], [-7.581, -2.566, 14.199], [-8.13, -7.438, 14.403], [-3.603, -5.614, 14.414], [-4.127, -9.94, 14.408], [-4.085, -0.898, 14.47], [-5.043, -3.437, 14.411], [-8.926, -4.828, 14.574], [-5.399, -7.571, 14.752], [-1.441, -0.887, 14.759], [-9.62, -9.87, 14.837], [-6.698, -9.877, 15.664], [-2.584, -3.093, 15.782], [-6.509, -5.344, 15.787], [-10.611, -7.647, 15.899], [-6.586, -0.784, 15.909], [-9.277, -5.376, 17.193], [-5.235, -3.06, 17.134], [-1.224, -0.805, 17.302], [-9.238, -9.88, 17.339], [-5.226, -7.639, 17.288], [-3.884, -5.347, 17.154], [-7.899, -3.089, 17.069], [-3.88, -0.82, 17.171], [-3.897, -9.89, 17.184], [-7.885, -7.603, 17.133], [-10.595, -7.607, 18.574], [-6.564, -5.312, 18.508], [-2.552, -3.097, 18.533], [-6.581, -0.833, 18.559], [-6.583, -9.887, 18.546], [-9.252, -5.339, 19.902], [-5.241, -3.07, 19.914], [-1.237, -0.825, 19.971], [-9.266, -9.883, 19.95], [-5.251, -7.602, 19.896], [-3.894, -5.332, 19.885], [-7.907, -3.078, 19.857], [-3.887, -0.806, 19.85], [-3.912, -9.887, 19.854], [-7.892, -7.614, 19.821], [-10.592, -7.604, 21.204], [-6.567, -5.305, 21.232], [-2.553, -3.086, 21.266], [-6.58, -0.832, 21.244], [-6.584, -9.9, 21.245], [-9.238, -5.337, 22.636], [-5.241, -3.065, 22.74], [-1.236, -0.83, 22.724], [-9.27, -9.891, 22.611], [-5.228, -7.6, 22.52], [-3.879, -5.324, 22.626], [-7.882, -3.07, 22.592], [-3.881, -0.821, 22.532], [-3.919, -9.898, 22.551], [-7.89, -7.613, 22.502]]}, "structure_relaxed_in_r2scan": {"lattice_angstrom": [[-8.029, 0.0, 0.0], [-4.015, -11.333, 0.0], [3.63, 5.126, 39.398]], "species": ["Ti", "Ti", "Ti", "Ti", "Ti", "Ga", "Ti", "Ti", "Ga", "Ti", "Ti", "Ti", "Ga", "Ga", "Ga", "Ti", "Ti", "Ti", "Ti", "Al", "As", "As", "As", "As", "As", "As", "As", "As", "Ga", "Ga", "Ga", "Ga", "Al", "Al", "Al", "Al", "As", "As", "As", "As", "Ga", "As", "Ga", "As", "Ga", "As", "Ga", "As", "Al", "Al", "Al", "Al", "As", "As", "As", "As", "Ga", "As", "Ga", "As", "Ga", "As", "Ga", "As", "Al", "Al", "Al", "Al", "As", "As", "As", "As", "Ga", "As", "Ga", "As", "Ga", "As", "Ga", "As", "Al", "Al", "Al", "Al", "As", "As", "As", "As", "Ga", "As", "Ga", "As", "Ga", "As", "Ga", "As", "As", "As", "As", "As", "Al", "Al", "Al", "Al", "Ga", "Ga", "Ga", "Ga", "As", "As", "As", "As", "As", "As", "As", "As", "Al", "Ti", "Al", "Ti", "Ti", "Ti", "Ti", "Ti", "As", "Ti", "Ti", "Ti", "Ti", "Ti", "Ga", "Ga", "Ga", "Ga", "Ga", "Ti", "Ti", "Ti", "Ti", "Ti", "Ti", "Ti", "Ti", "Ti", "Ti", "Ga", "Ga", "Ga", "Ga", "Ga", "Ti", "Ti", "Ti", "Ti", "Ti", "Ga", "Ga", "Ga", "Ga", "Ga", "Ti", "Ti", "Ti", "Ti", "Ti", "Ti", "Ti", "Ti", "Ti", "Ti", "Ti", "Ti", "Ti", "Ti", "Ti", "Ga", "Ga", "Ga", "Ga", "Ga"], "cartesian_positions_angstrom": [[-2.188, -1.398, -15.696], [-2.19, -5.906, -15.392], [-6.168, -8.18, -15.368], [-6.25, -3.707, -15.359], [-10.271, -10.435, -15.348], [-5.285, -1.399, -14.391], [-7.563, -6.097, -14.163], [-7.872, -1.351, -14.231], [-8.81, -3.842, -14.106], [-3.434, -3.307, -14.125], [-3.407, -8.03, -14.118], [-7.332, -10.942, -14.036], [-4.769, -10.259, -14.01], [-8.687, -8.658, -13.948], [-4.797, -5.627, -13.894], [-6.078, -3.204, -12.558], [-6.139, -8.454, -12.516], [-2.153, -5.583, -12.525], [-10.145, -10.918, -12.572], [-1.859, -2.609, -12.046], [-4.103, -1.418, -12.108], [-8.054, -6.979, -11.883], [-4.033, -7.198, -11.838], [-7.784, -1.485, -11.672], [-6.055, -9.84, -10.217], [-10.016, -9.773, -10.202], [-6.011, -4.163, -10.108], [-2.005, -4.204, -10.071], [-4.023, 0.071, -9.97], [-4.078, -5.621, -9.942], [-8.02, 0.171, -9.877], [-7.981, -5.586, -9.871], [-6.024, -8.547, -8.1], [-10.029, -8.525, -8.072], [-6.038, -2.841, -8.048], [-2.024, -2.804, -8.017], [-4.039, -1.424, -8.024], [-4.009, -7.116, -8.009], [-8.035, -1.41, -8.001], [-8.024, -7.115, -7.983], [-8.029, -5.667, -6.022], [-10.037, -9.911, -6.022], [-4.015, -5.667, -6.022], [-6.022, -9.911, -6.022], [-4.015, 0.0, -6.022], [-6.022, -4.245, -6.022], [0.0, 0.0, -6.022], [-2.007, -4.245, -6.022], [-10.037, -8.5, -4.015], [-6.022, -8.5, -4.015], [-6.022, -2.833, -4.015], [-2.007, -2.833, -4.015], [-8.029, -7.089, -4.015], [-4.015, -7.089, -4.015], [-4.015, -1.422, -4.015], [-8.029, -1.422, -4.015], [-8.029, -5.667, -2.007], [-10.037, -9.911, -2.007], [-4.015, -5.667, -2.007], [-6.022, -9.911, -2.007], [-4.015, 0.0, -2.007], [-6.022, -4.245, -2.007], [0.0, 0.0, -2.007], [-2.007, -4.245, -2.007], [-10.037, -8.5, 0.0], [-6.022, -8.5, 0.0], [-6.022, -2.833, 0.0], [-2.007, -2.833, 0.0], [-8.029, -7.089, 0.0], [-4.015, -7.089, 0.0], [-4.015, -1.422, 0.0], [-8.029, -1.422, 0.0], [-8.029, -5.667, 2.007], [-10.037, -9.911, 2.007], [-4.015, -5.667, 2.007], [-6.022, -9.911, 2.007], [-4.015, 0.0, 2.007], [-6.022, -4.245, 2.007], [0.0, 0.0, 2.007], [-2.007, -4.245, 2.007], [-10.037, -8.5, 4.015], [-6.022, -8.5, 4.015], [-6.022, -2.833, 4.015], [-2.007, -2.833, 4.015], [-8.029, -7.089, 4.015], [-4.015, -7.089, 4.015], [-4.015, -1.422, 4.015], [-8.029, -1.422, 4.015], [-8.029, -5.667, 6.022], [-10.037, -9.911, 6.022], [-4.015, -5.667, 6.022], [-6.022, -9.911, 6.022], [-4.015, 0.0, 6.022], [-6.022, -4.245, 6.022], [0.0, 0.0, 6.022], [-2.007, -4.245, 6.022], [-8.044, -1.435, 7.982], [-3.995, -7.125, 7.99], [-8.068, -7.128, 8.007], [-4.016, -1.393, 8.03], [-6.018, -8.496, 8.038], [-6.028, -2.794, 7.996], [-2.023, -2.831, 8.063], [-10.059, -8.581, 8.104], [-3.959, -5.584, 9.856], [-8.119, -5.571, 9.888], [-7.966, -0.022, 9.957], [-4.006, 0.116, 9.967], [-6.035, -4.298, 9.916], [-5.932, -9.864, 10.109], [-2.055, -4.087, 10.217], [-10.074, -9.849, 10.283], [-8.023, -7.274, 11.71], [-8.152, -1.804, 11.75], [-4.059, -1.441, 11.901], [-4.129, -6.679, 11.999], [-5.94, -2.945, 11.94], [-1.82, 0.04, 12.404], [-9.762, -5.756, 12.413], [-5.814, -8.54, 12.4], [-6.353, -0.118, 12.835], [-10.373, -8.526, 12.65], [-2.238, -3.035, 12.898], [-6.423, -5.498, 13.065], [-7.841, -9.876, 13.256], [-7.53, -2.692, 14.176], [-8.099, -7.457, 14.412], [-3.537, -5.549, 14.389], [-4.124, -9.896, 14.416], [-4.05, -0.847, 14.499], [-4.968, -3.393, 14.394], [-8.896, -4.866, 14.584], [-5.361, -7.531, 14.724], [-1.37, -0.884, 14.744], [-9.616, -9.852, 14.867], [-6.696, -9.859, 15.709], [-2.544, -3.084, 15.781], [-6.486, -5.301, 15.797], [-10.596, -7.602, 15.902], [-6.592, -0.79, 15.871], [-9.251, -5.345, 17.21], [-5.216, -3.046, 17.148], [-1.227, -0.788, 17.311], [-9.223, -9.856, 17.372], [-5.212, -7.616, 17.278], [-3.866, -5.326, 17.173], [-7.883, -3.064, 17.096], [-3.877, -0.799, 17.199], [-3.887, -9.878, 17.19], [-7.87, -7.581, 17.148], [-10.597, -7.586, 18.529], [-6.542, -5.296, 18.547], [-2.547, -3.07, 18.566], [-6.576, -0.821, 18.552], [-6.582, -9.879, 18.568], [-9.244, -5.318, 19.908], [-5.23, -3.073, 19.922], [-1.23, -0.806, 19.981], [-9.266, -9.874, 19.976], [-5.256, -7.594, 19.897], [-3.878, -5.338, 19.919], [-7.887, -3.056, 19.88], [-3.885, -0.802, 19.897], [-3.902, -9.866, 19.884], [-7.903, -7.602, 19.851], [-10.582, -7.588, 21.264], [-6.595, -5.31, 21.239], [-2.543, -3.053, 21.295], [-6.566, -0.824, 21.296], [-6.596, -9.894, 21.271], [-9.226, -5.337, 22.625], [-5.237, -3.043, 22.725], [-1.229, -0.814, 22.736], [-9.259, -9.859, 22.637], [-5.204, -7.592, 22.522], [-3.878, -5.304, 22.665], [-7.891, -3.058, 22.615], [-3.882, -0.804, 22.601], [-3.909, -9.894, 22.601], [-7.872, -7.604, 22.547]]}}, {"contact_face": "(10-10)", "contact_strains_percent": [-1.5, -5.9], "area_angstrom2": 91.0, "formula": "Al24As57Ga52Ti57", "electron_barrier_eV": 0.8, "hole_barrier_eV": 0.94, "interface_energy_J_per_m2": 0.61, "rough_electron_barriers_at_the_semiconductors_upper_and_lower_faces_from_the_field_in_its_middle_eV": [0.72, 0.88], "k_mesh": [4, 2, 1], "largest_force_eV_per_angstrom": 0.068, "relaxation_settled": true, "thickest_mixed_layer_angstrom": 2.6, "contact_atoms": 81, "contact_atoms_over_3.6_angstrom_from_the_semiconductors": 43, "structure_from_the_learned_potential": {"lattice_angstrom": [[4.015, 5.667, 0.0], [-12.044, 5.667, 0.0], [2.959, 1.133, 40.814]], "species": ["Ga", "Ga", "Ga", "Ti", "Ga", "Ti", "Ti", "Ti", "Ga", "Ti", "Ti", "Ga", "Ti", "Ga", "Ti", "Ga", "Ga", "As", "Ti", "As", "Ti", "Ti", "Ti", "Ti", "As", "As", "Ga", "Ga", "Ti", "Ti", "As", "As", "Ti", "Ga", "Al", "As", "As", "Al", "Al", "As", "As", "Al", "As", "As", "As", "As", "Ga", "Ga", "Ga", "Ga", "Al", "Al", "Al", "Al", "As", "As", "As", "As", "Ga", "As", "Ga", "As", "Ga", "As", "Ga", "As", "Al", "Al", "Al", "Al", "As", "As", "As", "As", "Ga", "As", "Ga", "As", "Ga", "As", "Ga", "As", "Al", "Al", "Al", "Al", "As", "As", "As", "As", "Ga", "As", "Ga", "As", "Ga", "As", "Ga", "As", "Al", "Al", "Al", "Al", "As", "As", "As", "As", "Ga", "As", "Ga", "As", "Ga", "As", "Ga", "As", "As", "As", "As", "Al", "As", "Al", "Al", "Al", "Ga", "Ga", "Ga", "As", "As", "As", "Ga", "Ti", "As", "As", "As", "As", "Ti", "Ti", "Ti", "Ti", "Ti", "Ti", "Ti", "Ti", "Ga", "Ga", "Ga", "Ga", "Ti", "Ti", "Ti", "Ti", "Ti", "Ti", "Ti", "Ti", "Ga", "Ga", "Ga", "Ga", "Ti", "Ti", "Ti", "Ti", "Ti", "Ti", "Ti", "Ti", "Ga", "Ga", "Ga", "Ga", "Ti", "Ti", "Ti", "Ti", "Ti", "Ti", "Ti", "Ti", "Ga", "Ga", "Ga", "Ga", "Ti", "Ti", "Ti", "Ti", "Ti", "Ti", "Ti", "Ti"], "cartesian_positions_angstrom": [[-7.566, 4.342, -19.062], [-8.521, 8.513, -18.934], [-1.469, 1.476, -18.899], [-0.006, 6.356, -18.81], [-2.545, 5.745, -18.787], [-6.059, 9.485, -18.77], [-5.086, 5.008, -18.725], [1.049, 2.063, -18.623], [-5.319, 7.289, -17.684], [-2.917, 7.99, -17.482], [3.252, 5.052, -17.458], [-4.409, 2.878, -17.425], [-1.945, 3.616, -17.407], [0.602, 4.261, -17.393], [-7.777, 6.334, -17.341], [-10.302, 5.88, -16.956], [1.267, 6.824, -16.436], [-7.155, 8.78, -16.374], [-1.214, 6.14, -16.174], [-6.184, 4.373, -16.173], [-9.542, 8.412, -16.01], [-3.936, 5.701, -15.965], [-0.311, 1.797, -15.872], [-4.731, 9.328, -15.839], [2.408, 5.12, -14.933], [-1.957, 4.18, -14.902], [-8.675, 6.003, -14.703], [-2.586, 7.655, -14.517], [-4.101, 2.919, -14.479], [-7.242, 10.544, -14.464], [-5.104, 7.366, -14.135], [-10.611, 7.304, -13.914], [-6.196, 5.052, -13.774], [0.352, 6.142, -13.666], [-2.198, 2.82, -12.351], [-4.236, 4.339, -12.153], [-7.943, 9.815, -12.104], [-5.838, 8.505, -12.014], [-2.084, 8.432, -12.004], [-7.98, 4.434, -12.032], [-0.078, 4.296, -12.015], [-10.085, 8.587, -11.913], [-2.007, 1.455, -10.194], [-2.022, 7.015, -10.026], [-5.964, 7.107, -10.008], [-10.044, 7.094, -9.997], [-8.022, 11.326, -10.105], [0.032, 5.652, -10.012], [-4.028, 5.62, -10.0], [-8.0, 5.735, -9.978], [-1.983, 2.784, -8.087], [-2.027, 8.485, -8.033], [-6.02, 8.534, -8.008], [-10.038, 8.512, -8.003], [-8.039, 9.929, -8.056], [-4.007, 4.184, -8.026], [-8.019, 4.259, -8.019], [-0.004, 4.24, -8.013], [-8.029, 5.667, -6.022], [-6.022, 7.089, -6.022], [-4.015, 5.667, -6.022], [-2.007, 7.089, -6.022], [4.015, 5.667, -6.022], [-10.037, 7.089, -6.022], [0.0, 5.667, -6.022], [-2.007, 1.422, -6.022], [-6.022, 8.5, -4.015], [-6.022, 2.833, -4.015], [2.007, 2.833, -4.015], [-2.007, 2.833, -4.015], [-8.029, 4.245, -4.015], [-4.015, 4.245, -4.015], [-8.029, 9.911, -4.015], [0.0, 4.245, -4.015], [-8.029, 5.667, -2.007], [-6.022, 7.089, -2.007], [-4.015, 5.667, -2.007], [-2.007, 7.089, -2.007], [4.015, 5.667, -2.007], [-10.037, 7.089, -2.007], [0.0, 5.667, -2.007], [-2.007, 1.422, -2.007], [-6.022, 8.5, 0.0], [-6.022, 2.833, 0.0], [-10.037, 8.5, 0.0], [-2.007, 2.833, 0.0], [-8.029, 4.245, 0.0], [-4.015, 4.245, 0.0], [-8.029, 9.911, 0.0], [0.0, 4.245, 0.0], [-8.029, 5.667, 2.007], [-6.022, 7.089, 2.007], [-4.015, 5.667, 2.007], [-2.007, 7.089, 2.007], [4.015, 5.667, 2.007], [-10.037, 7.089, 2.007], [0.0, 5.667, 2.007], [-2.007, 1.422, 2.007], [-6.022, 8.5, 4.015], [-6.022, 2.833, 4.015], [-10.037, 8.5, 4.015], [-2.007, 2.833, 4.015], [-8.029, 4.245, 4.015], [-4.015, 4.245, 4.015], [-8.029, 9.911, 4.015], [0.0, 4.245, 4.015], [-8.029, 5.667, 6.022], [-6.022, 7.089, 6.022], [-4.015, 5.667, 6.022], [-2.007, 7.089, 6.022], [4.015, 5.667, 6.022], [-10.037, 7.089, 6.022], [0.0, 5.667, 6.022], [-2.007, 1.422, 6.022], [-4.037, 4.371, 8.075], [-8.084, 9.753, 7.934], [-7.924, 4.36, 8.065], [-5.912, 8.581, 7.964], [-0.012, 4.188, 8.084], [-2.133, 2.873, 8.093], [-10.116, 8.325, 8.117], [-2.014, 8.422, 8.11], [-3.146, 6.425, 9.308], [-7.614, 6.13, 9.835], [3.506, 5.296, 9.965], [-5.366, 7.336, 10.026], [-3.003, 2.043, 10.386], [-10.12, 6.711, 10.11], [0.486, 5.184, 10.259], [-5.565, 9.832, 10.786], [-2.117, 5.88, 11.484], [-0.698, 2.297, 11.603], [-6.995, 4.397, 11.52], [-7.985, 9.092, 11.554], [-1.156, 8.296, 12.269], [-3.899, 7.775, 12.313], [-2.754, 3.544, 12.62], [2.159, 5.551, 12.223], [-6.38, 7.152, 12.464], [-11.28, 5.924, 12.394], [-8.773, 6.509, 12.442], [-0.346, 4.537, 12.729], [-4.585, 5.386, 13.742], [-5.585, 9.691, 13.726], [1.458, 2.659, 13.774], [0.461, 6.879, 13.987], [-2.119, 6.248, 14.038], [-1.003, 1.86, 14.115], [-8.15, 9.094, 14.027], [-7.054, 4.602, 14.01], [-5.036, 7.556, 15.13], [-10.08, 6.184, 15.166], [-4.09, 3.358, 15.254], [1.02, 4.719, 15.281], [-7.559, 6.859, 15.217], [-1.546, 4.062, 15.341], [3.5, 5.465, 15.484], [-2.554, 8.272, 15.482], [-6.789, 9.334, 16.586], [0.209, 2.281, 16.667], [-0.773, 6.499, 16.667], [-5.833, 5.106, 16.613], [-9.31, 8.632, 16.63], [1.714, 7.236, 16.683], [-3.296, 5.8, 16.641], [-4.312, 10.084, 16.595], [-5.052, 7.602, 17.832], [-10.076, 6.158, 17.87], [0.976, 4.746, 17.953], [-4.053, 3.314, 17.931], [-7.568, 6.901, 17.935], [3.49, 5.414, 18.065], [-1.545, 4.047, 18.006], [-2.551, 8.291, 18.044], [-5.55, 9.7, 19.261], [1.474, 2.598, 19.298], [0.479, 6.86, 19.359], [-4.544, 5.495, 19.212], [-8.059, 8.966, 19.433], [-1.035, 1.909, 19.374], [-2.033, 6.159, 19.408], [-7.061, 4.79, 19.347], [-7.313, 11.433, 20.698], [-0.288, 4.389, 20.728], [-1.283, 8.676, 20.583], [-6.263, 7.262, 20.637], [2.231, 5.067, 20.693], [-2.8, 3.685, 20.682], [-3.754, 7.98, 20.688], [-8.84, 6.502, 20.639]]}, "structure_relaxed_in_r2scan": {"lattice_angstrom": [[4.015, 5.667, 0.0], [-12.044, 5.667, 0.0], [2.954, 1.102, 40.783]], "species": ["Ga", "Ga", "Ga", "Ti", "Ga", "Ti", "Ti", "Ti", "Ga", "Ti", "Ti", "Ga", "Ti", "Ga", "Ti", "Ga", "Ga", "As", "Ti", "As", "Ti", "Ti", "Ti", "Ti", "As", "As", "Ga", "Ga", "Ti", "Ti", "As", "As", "Ti", "Ga", "Al", "As", "As", "Al", "Al", "As", "As", "Al", "As", "As", "As", "As", "Ga", "Ga", "Ga", "Ga", "Al", "Al", "Al", "Al", "As", "As", "As", "As", "Ga", "As", "Ga", "As", "Ga", "As", "Ga", "As", "Al", "Al", "Al", "Al", "As", "As", "As", "As", "Ga", "As", "Ga", "As", "Ga", "As", "Ga", "As", "Al", "Al", "Al", "Al", "As", "As", "As", "As", "Ga", "As", "Ga", "As", "Ga", "As", "Ga", "As", "Al", "Al", "Al", "Al", "As", "As", "As", "As", "Ga", "As", "Ga", "As", "Ga", "As", "Ga", "As", "As", "As", "As", "Al", "As", "Al", "Al", "Al", "Ga", "Ga", "Ga", "As", "As", "As", "Ga", "Ti", "As", "As", "As", "As", "Ti", "Ti", "Ti", "Ti", "Ti", "Ti", "Ti", "Ti", "Ga", "Ga", "Ga", "Ga", "Ti", "Ti", "Ti", "Ti", "Ti", "Ti", "Ti", "Ti", "Ga", "Ga", "Ga", "Ga", "Ti", "Ti", "Ti", "Ti", "Ti", "Ti", "Ti", "Ti", "Ga", "Ga", "Ga", "Ga", "Ti", "Ti", "Ti", "Ti", "Ti", "Ti", "Ti", "Ti", "Ga", "Ga", "Ga", "Ga", "Ti", "Ti", "Ti", "Ti", "Ti", "Ti", "Ti", "Ti"], "cartesian_positions_angstrom": [[-7.545, 4.351, -19.072], [-8.518, 8.53, -18.908], [-1.466, 1.526, -18.879], [0.014, 6.384, -18.776], [-2.535, 5.769, -18.784], [-6.034, 9.484, -18.768], [-5.066, 5.006, -18.735], [1.041, 2.127, -18.631], [-5.315, 7.274, -17.718], [-2.936, 8.019, -17.5], [3.212, 5.092, -17.452], [-4.422, 2.896, -17.415], [-1.968, 3.657, -17.353], [0.582, 4.29, -17.366], [-7.776, 6.348, -17.364], [-10.308, 5.888, -17.021], [1.266, 6.885, -16.412], [-7.176, 8.836, -16.414], [-1.22, 6.157, -16.15], [-6.18, 4.382, -16.162], [-9.568, 8.448, -16.048], [-3.928, 5.7, -15.972], [-0.288, 1.767, -15.904], [-4.748, 9.348, -15.884], [2.398, 5.122, -14.908], [-1.973, 4.242, -14.864], [-8.669, 6.034, -14.727], [-2.65, 7.761, -14.576], [-4.068, 2.925, -14.46], [-7.25, 10.576, -14.477], [-5.204, 7.371, -14.19], [-10.608, 7.32, -13.942], [-6.255, 5.057, -13.788], [0.355, 6.133, -13.666], [-2.218, 2.812, -12.329], [-4.253, 4.357, -12.145], [-7.945, 9.832, -12.1], [-5.858, 8.487, -12.018], [-2.062, 8.42, -12.005], [-7.962, 4.353, -11.954], [-0.082, 4.294, -12.007], [-10.077, 8.594, -11.932], [-2.002, 1.449, -10.175], [-2.017, 6.995, -10.037], [-5.966, 7.104, -9.996], [-10.021, 7.085, -10.008], [-8.007, 11.332, -10.107], [0.034, 5.644, -10.001], [-4.036, 5.61, -9.995], [-7.976, 5.71, -9.962], [-1.985, 2.788, -8.085], [-2.027, 8.476, -8.052], [-6.018, 8.535, -8.011], [-10.034, 8.505, -8.017], [-8.037, 9.938, -8.055], [-4.01, 4.186, -8.017], [-8.016, 4.258, -7.999], [0.002, 4.239, -8.004], [-8.029, 5.667, -6.022], [-6.022, 7.089, -6.022], [-4.015, 5.667, -6.022], [-2.007, 7.089, -6.022], [4.015, 5.667, -6.022], [-10.037, 7.089, -6.022], [0.0, 5.667, -6.022], [-2.007, 1.422, -6.022], [-6.022, 8.5, -4.015], [-6.022, 2.833, -4.015], [2.007, 2.833, -4.015], [-2.007, 2.833, -4.015], [-8.029, 4.245, -4.015], [-4.015, 4.245, -4.015], [-8.029, 9.911, -4.015], [0.0, 4.245, -4.015], [-8.029, 5.667, -2.007], [-6.022, 7.089, -2.007], [-4.015, 5.667, -2.007], [-2.007, 7.089, -2.007], [4.015, 5.667, -2.007], [-10.037, 7.089, -2.007], [0.0, 5.667, -2.007], [-2.007, 1.422, -2.007], [-6.022, 8.5, 0.0], [-6.022, 2.833, 0.0], [-10.037, 8.5, 0.0], [-2.007, 2.833, 0.0], [-8.029, 4.245, 0.0], [-4.015, 4.245, 0.0], [-8.029, 9.911, 0.0], [0.0, 4.245, 0.0], [-8.029, 5.667, 2.007], [-6.022, 7.089, 2.007], [-4.015, 5.667, 2.007], [-2.007, 7.089, 2.007], [4.015, 5.667, 2.007], [-10.037, 7.089, 2.007], [0.0, 5.667, 2.007], [-2.007, 1.422, 2.007], [-6.022, 8.5, 4.015], [-6.022, 2.833, 4.015], [-10.037, 8.5, 4.015], [-2.007, 2.833, 4.015], [-8.029, 4.245, 4.015], [-4.015, 4.245, 4.015], [-8.029, 9.911, 4.015], [0.0, 4.245, 4.015], [-8.029, 5.667, 6.022], [-6.022, 7.089, 6.022], [-4.015, 5.667, 6.022], [-2.007, 7.089, 6.022], [4.015, 5.667, 6.022], [-10.037, 7.089, 6.022], [0.0, 5.667, 6.022], [-2.007, 1.422, 6.022], [-4.049, 4.375, 8.069], [-8.078, 9.743, 7.927], [-7.923, 4.383, 8.071], [-5.913, 8.583, 7.97], [-0.005, 4.186, 8.091], [-2.14, 2.878, 8.119], [-10.113, 8.303, 8.132], [-2.015, 8.432, 8.116], [-3.141, 6.439, 9.313], [-7.619, 6.146, 9.856], [3.448, 5.277, 9.95], [-5.356, 7.365, 10.042], [-3.155, 2.08, 10.333], [-10.107, 6.704, 10.142], [0.526, 5.228, 10.248], [-5.602, 9.814, 10.873], [-2.088, 5.881, 11.479], [-0.729, 2.257, 11.614], [-7.048, 4.404, 11.526], [-8.013, 9.1, 11.57], [-1.277, 8.325, 12.36], [-3.82, 7.768, 12.398], [-2.775, 3.519, 12.58], [2.186, 5.486, 12.236], [-6.405, 7.176, 12.462], [-11.31, 5.919, 12.403], [-8.764, 6.535, 12.43], [-0.313, 4.492, 12.719], [-4.596, 5.374, 13.763], [-5.605, 9.689, 13.761], [1.444, 2.629, 13.799], [0.457, 6.857, 13.943], [-2.107, 6.139, 14.013], [-1.036, 1.85, 14.108], [-8.175, 9.087, 14.028], [-7.092, 4.683, 14.0], [-5.049, 7.537, 15.158], [-10.071, 6.179, 15.211], [-4.075, 3.344, 15.244], [1.039, 4.718, 15.27], [-7.568, 6.88, 15.267], [-1.53, 4.031, 15.367], [3.511, 5.467, 15.475], [-2.552, 8.256, 15.35], [-6.791, 9.345, 16.582], [0.229, 2.267, 16.652], [-0.772, 6.498, 16.642], [-5.827, 5.08, 16.595], [-9.302, 8.647, 16.631], [1.716, 7.203, 16.68], [-3.306, 5.789, 16.621], [-4.317, 10.057, 16.582], [-5.062, 7.594, 17.843], [-10.062, 6.159, 17.896], [0.98, 4.738, 17.945], [-4.049, 3.294, 17.904], [-7.56, 6.884, 17.939], [3.506, 5.42, 18.058], [-1.54, 4.033, 17.988], [-2.559, 8.279, 17.965], [-5.559, 9.69, 19.271], [1.474, 2.603, 19.308], [0.484, 6.855, 19.344], [-4.548, 5.468, 19.186], [-8.061, 8.962, 19.415], [-1.029, 1.907, 19.366], [-2.039, 6.156, 19.366], [-7.069, 4.756, 19.325], [-7.302, 11.441, 20.699], [-0.292, 4.392, 20.694], [-1.294, 8.645, 20.546], [-6.291, 7.231, 20.633], [2.225, 5.075, 20.677], [-2.786, 3.681, 20.645], [-3.766, 7.939, 20.663], [-8.826, 6.5, 20.62]]}}], "notes_on_the_results": {"notes": ["in 2 of its 3 cells the two crystals have mixed, so the interface isn't abrupt: the barrier there is that of the mixed layer found, and not of the contact's own crystal and face, and the interface energy includes the heat of that reaction, as far as this thin cell and short search let it go", "the search could add or remove atoms at the chemical potentials given, as if from a reservoir, and the interface energy includes what that gained; had the two crystals been their only source, with pure elements left over or the alloy's proportions shifted, the same cells would give 0.94 J/m², or less if those elements reacted in turn"]}, "run_times": ["structure search with the learned potential PET-MAD, 3 runs (180 to 190 atoms): 496 to 1,506 s each on 16 vCPUs (AMD EPYC, Intel Xeon).", "r²SCAN relaxation in our DFT code (190 atoms): 139 s on 60 vCPUs (Intel Xeon).", "r²SCAN single point in our DFT code (190 atoms): 428 s on 60 vCPUs (Intel Xeon).", "r²SCAN relaxation in our DFT code, 2 runs (180 to 190 atoms): 456 to 504 s each on 16 vCPUs (AMD EPYC).", "r²SCAN single point in our DFT code, 2 runs (180 to 190 atoms): 115 to 126 s each on 60 vCPUs (AMD EPYC, Intel Xeon)."]}